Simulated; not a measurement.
{"material": "amorphous SiO₂/largely crystalline HfO₂ with an oxide layer of 75% Yb and 25% Sr", "family": "dipole layers between amorphous silica and largely crystalline hafnia", "design": {"dopant": "Yb", "codopant": "Sr", "share": 25}, "added_cations_1e14_per_cm2": {"Sr": 1.81, "Yb": 5.44}, "method": "Learned potentials made this structure. NEP89 quenched the two films, and PET-MAD relaxed them, and then, with every mass set to 25 u, melted the middle of the stack at 5000 K, held it at 3200 K for 4.5 ps, cooled it to 1400 K in 9 ps and then to 100 K, and relaxed it. r²SCAN in VASP at 420 eV (PAW, Γ point, dipole correction) then relaxed it for up to 12 steps, towards 0.12 eV/Å. Atoms tagged 0 stayed where the potentials put them, and those tagged 2 moved as one body. A threshold shift is the vacuum step of a blank, which is the same stack with a layer of HfO₂, less this stack's. The learned potential is poor for open 4f shells, so it melted Lu in place of Yb, and only the DFT relaxation tells the two apart. There Yb is trivalent, with its 4f electrons held in the core, so their levels are left out of the gap. Our DFT code has no PAW file of Eu, Gd or Yb with 4f in the core, so VASP calculated these cells. The undoped ones are our DFT code's.", "check_against_measurements": "This method missed its check: for six elements, differences between mean shifts were 0.32 V off, where 0.25 was allowed and predicting no change gives 0.44. That supports a large change's direction, and not its size. The other quantities are unchecked. Measured with Sr alone, in other stacks: the most negative of five caps of unknown dose (Kirsch et al., Applied Physics Letters, 2008), whose shifts were 0.25 to 0.6 V in size (Sivasubramani et al., VLSI Symposium 2007). No measured shift was compared for Yb.", "limits": "There is no silicon channel, gate metal or fixed charge, and the layer was put at the interface by hand. The potentials have no explicit long-range electrostatics. PET-MAD's energies favour large dipoles more than r²SCAN's do, so it probably exaggerates differences between layers. The slab's free faces can set its gap. The melt's height is fixed by an assumed volume for each oxide, which the added thickness mostly repeats.", "note": "This is one small glass. Its step scatters from glass to glass by 0.6 to 1.2 V, depending on the layer, so only the mean of many is a prediction. A state's shares are of its weight inside VASP's PAW spheres, and another division would give other shares.", "zero_of_the_shifts": "The blank only adds HfO₂ to HfO₂, which should shift nothing, yet its vacuum step lies 0.26 ± 0.05 V from that of the stack with no layer, for an unknown cause. So the zero of these shifts is unsure by about that much, and those from the blank were mostly more negative than the measured ones.", "threshold_shift_of_all_cells_V": {"mean": -0.468, "standard_error": 0.078, "cells": 127, "mean_from_the_stack_with_no_layer": -0.205}, "r2SCAN": {"vacuum_step_hafnia_less_silica_eV": -1.171, "slab_gap_eV": 3.263, "highest_filled_state_shares": {"O": 0.9, "Si": 0.0, "Hf": 0.01, "Yb": 0.06, "Sr": 0.03}, "lowest_empty_state_shares": {"O": 0.15, "Si": 0.0, "Hf": 0.84, "Yb": 0.01, "Sr": 0.0}, "threshold_shift_V": -0.69, "largest_force_left_eV_per_angstrom": 0.401, "dopants": {"Sr": {"effective_coordination_number": 4.73, "oxygen_bond_angstrom": 2.518, "share_of_its_oxygens_on_Si": 0.36, "share_of_its_oxygens_on_Hf": 0.55}, "Yb": {"effective_coordination_number": 5.54, "oxygen_bond_angstrom": 2.219, "share_of_its_oxygens_on_Si": 0.45, "share_of_its_oxygens_on_Hf": 0.61}}, "Si_O_Si_bridges": 40, "oxygens_on_one_Si": 16, "O_O_bonds": 0}, "structure_from_the_learned_potentials": {"cell_angstrom": [10.5, 10.5, 29.0], "elements": "O O O O Si O Si O O O O O Si O O Si Si Si O Si Si O O O Si O Si O O Si O O O Si O O O O O Si Si O O Si O O O O O Si Si O O O O O O Si Si O Si O O O Si Si O O Si O O Si O Hf Hf O O O O O O O O O O O O Hf O O Hf Hf O O O Hf Hf O O Hf O Hf Hf O Hf Hf Hf Hf O O Hf O Hf O O O O O O O O O O Hf O O O O Hf Hf Hf Hf O O O O Hf O Hf O O Hf O O O O O Yb O Yb Sr Yb O Yb O O O O Sr Yb O O Yb", "tags": "0100111100100001010001101111000100100000111011001000101111110001101011012121122222111221122212221112111211211122221211112111212221121222222121111111111111111111111", "positions_angstrom": [[7.958, 3.794, 7.751], [6.36, 8.826, 10.151], [5.118, 6.359, 5.451], [9.864, 5.05, 6.2], [3.08, 9.224, 9.755], [0.689, 3.154, 9.914], [3.791, 6.788, 11.79], [3.447, 7.918, 10.631], [9.252, 0.925, 7.902], [0.346, 1.408, 5.769], [4.542, 5.597, 10.952], [6.62, 9.999, 7.765], [1.799, 3.466, 8.713], [5.679, 4.941, 7.54], [5.818, 0.955, 5.592], [3.414, 5.408, 17.504], [1.825, 1.175, 6.447], [6.677, 9.186, 11.704], [1.164, 7.209, 6.658], [4.845, 2.131, 6.143], [5.746, 4.946, 5.907], [5.931, 3.696, 9.792], [6.555, 2.029, 12.06], [1.703, 10.051, 6.452], [0.148, 2.737, 11.363], [4.451, 7.403, 13.076], [8.035, 6.494, 11.971], [7.461, 5.045, 12.422], [5.318, 7.782, 7.78], [0.31, 5.913, 7.232], [3.46, 8.271, 6.106], [1.085, 1.571, 12.009], [8.858, 8.914, 8.931], [5.643, 9.071, 8.714], [2.37, 6.072, 12.334], [2.117, 8.838, 8.531], [7.311, 4.863, 5.442], [4.976, 3.59, 5.391], [1.847, 2.175, 7.735], [2.095, 8.552, 6.933], [9.47, 7.494, 9.546], [10.289, 0.213, 10.224], [7.78, 0.903, 9.817], [9.296, 1.217, 6.273], [9.447, 6.444, 12.802], [3.248, 3.801, 9.357], [4.357, 10.012, 9.032], [9.771, 6.56, 8.257], [8.306, 6.692, 10.38], [6.4, 3.652, 8.224], [5.002, 7.804, 6.18], [8.697, 2.614, 5.697], [0.213, 7.738, 10.523], [8.28, 0.032, 5.723], [9.074, 2.334, 11.648], [7.934, 10.278, 12.002], [6.876, 5.344, 17.257], [9.024, 0.016, 9.188], [7.774, 1.326, 11.363], [5.527, 0.906, 14.793], [6.719, 10.214, 6.128], [3.318, 1.574, 5.869], [5.481, 2.404, 7.653], [0.294, 3.942, 12.461], [0.891, 0.033, 11.405], [8.514, 4.124, 6.254], [2.359, 10.256, 10.774], [6.064, 8.851, 5.503], [4.463, 4.053, 10.45], [7.146, 7.802, 12.418], [1.253, 4.799, 7.964], [5.917, 5.338, 15.932], [6.238, 2.386, 21.786], [0.763, 9.312, 19.325], [7.703, 2.383, 23.178], [1.485, 0.272, 15.607], [7.923, 7.312, 19.245], [0.985, 5.886, 21.789], [0.986, 9.39, 21.785], [0.988, 2.389, 21.795], [8.961, 9.399, 21.588], [3.749, 7.64, 23.544], [5.38, 7.903, 19.976], [7.837, 4.466, 19.574], [10.368, 0.479, 19.924], [6.555, 4.131, 23.608], [3.712, 9.4, 21.589], [8.922, 4.186, 13.497], [7.624, 0.49, 19.814], [3.748, 4.138, 23.555], [5.125, 7.634, 22.079], [7.708, 5.883, 23.177], [4.36, 4.772, 16.264], [1.31, 7.638, 23.598], [8.964, 2.387, 21.596], [5.119, 0.636, 22.078], [4.458, 8.515, 18.106], [7.523, 9.173, 14.99], [5.411, 9.844, 12.46], [10.369, 0.639, 22.08], [2.028, 1.602, 19.251], [7.108, 9.137, 19.775], [0.175, 2.38, 19.094], [6.561, 7.634, 23.604], [0.557, 5.698, 15.949], [1.775, 8.923, 16.299], [7.708, 9.387, 23.174], [3.752, 2.445, 19.324], [2.552, 9.154, 18.39], [2.175, 6.324, 17.014], [2.458, 5.886, 23.174], [6.235, 9.385, 21.789], [2.456, 2.387, 23.183], [8.995, 4.138, 23.552], [0.044, 4.177, 19.969], [1.304, 0.636, 23.607], [8.789, 2.374, 18.376], [6.423, 3.983, 15.143], [0.112, 9.031, 17.48], [3.023, 4.233, 18.478], [8.995, 0.635, 23.553], [9.837, 5.653, 17.549], [0.516, 2.815, 17.136], [9.364, 5.797, 19.482], [6.552, 0.636, 23.604], [5.297, 3.858, 19.939], [3.746, 0.639, 23.551], [1.307, 4.14, 23.609], [10.373, 7.639, 22.076], [7.043, 2.351, 19.498], [1.991, 2.183, 15.986], [10.372, 4.135, 22.084], [0.02, 7.589, 19.957], [8.962, 5.889, 21.592], [9.0, 7.64, 23.545], [3.715, 5.884, 21.592], [2.457, 9.39, 23.173], [3.713, 2.391, 21.597], [5.12, 4.132, 22.083], [0.837, 7.532, 15.048], [6.236, 5.882, 21.792], [5.195, 2.435, 15.904], [1.501, 4.163, 15.062], [6.044, 6.791, 15.342], [8.788, 2.612, 14.697], [3.431, 2.526, 14.415], [6.295, 9.199, 17.931], [8.335, 3.603, 16.672], [9.207, 5.202, 15.161], [2.44, 4.04, 13.124], [8.113, 7.626, 16.6], [4.787, 1.378, 12.86], [6.392, 2.515, 17.518], [0.7, 7.487, 12.528], [0.486, 9.62, 12.655], [4.472, 6.51, 18.089], [5.125, 1.066, 19.82], [3.965, 3.182, 11.757], [9.118, 0.154, 14.306], [5.536, 8.703, 14.507], [3.856, 8.758, 16.153], [3.619, 1.981, 17.117], [6.166, 5.778, 19.362]]}, "structure_after_r2SCAN": {"cell_angstrom": [10.5, 10.5, 29.0], "elements": "O O O O Si O Si O O O O O Si O O Si Si Si O Si Si O O O Si O Si O O Si O O O Si O O O O O Si Si O O Si O O O O O Si Si O O O O O O Si Si O Si O O O Si Si O O Si O O Si O Hf Hf O O O O O O O O O O O O Hf O O Hf Hf O O O Hf Hf O O Hf O Hf Hf O Hf Hf Hf Hf O O Hf O Hf O O O O O O O O O O Hf O O O O Hf Hf Hf Hf O O O O Hf O Hf O O Hf O O O O O Yb O Yb Sr Yb O Yb O O O O Sr Yb O O Yb", "tags": "0100111100100001010001101111000100100000111011001000101111110001101011012121122222111221122212221112111211211122221211112111212221121222222121111111111111111111111", "positions_angstrom": [[7.958, 3.794, 7.751], [6.393, 8.78, 10.098], [5.118, 6.359, 5.451], [9.864, 5.05, 6.2], [3.079, 9.213, 9.756], [0.696, 3.157, 9.924], [3.733, 6.729, 11.758], [3.405, 7.89, 10.616], [9.252, 0.925, 7.902], [0.346, 1.408, 5.769], [4.558, 5.588, 10.924], [6.62, 9.999, 7.765], [1.799, 3.466, 8.713], [5.679, 4.941, 7.54], [5.818, 0.955, 5.592], [3.485, 5.242, 17.174], [1.825, 1.175, 6.447], [6.678, 9.12, 11.647], [1.164, 7.209, 6.658], [4.845, 2.131, 6.143], [5.746, 4.946, 5.907], [5.942, 3.684, 9.787], [6.534, 1.961, 12.056], [1.703, 10.051, 6.452], [0.094, 2.732, 11.351], [4.293, 7.393, 13.069], [8.011, 6.461, 11.933], [7.433, 4.996, 12.295], [5.318, 7.782, 7.78], [0.31, 5.913, 7.232], [3.46, 8.271, 6.106], [1.067, 1.583, 12.004], [8.858, 8.914, 8.931], [5.643, 9.071, 8.714], [2.332, 5.927, 12.227], [2.117, 8.838, 8.531], [7.311, 4.863, 5.442], [4.976, 3.59, 5.391], [1.847, 2.175, 7.735], [2.095, 8.552, 6.933], [9.462, 7.491, 9.54], [10.3, 0.224, 10.216], [7.769, 0.874, 9.799], [9.296, 1.217, 6.273], [9.385, 6.541, 12.781], [3.255, 3.809, 9.326], [4.357, 10.012, 9.032], [9.771, 6.56, 8.257], [8.285, 6.696, 10.344], [6.4, 3.652, 8.224], [5.002, 7.804, 6.18], [8.697, 2.614, 5.697], [0.216, 7.741, 10.494], [8.28, 0.032, 5.723], [9.03, 2.286, 11.626], [7.933, 10.201, 11.963], [6.956, 5.177, 16.962], [9.03, 0.006, 9.183], [7.744, 1.251, 11.355], [5.551, 0.732, 14.615], [6.719, 10.214, 6.128], [3.318, 1.574, 5.869], [5.481, 2.404, 7.653], [0.172, 3.911, 12.471], [0.911, 0.031, 11.39], [8.514, 4.124, 6.254], [2.391, 10.29, 10.76], [6.064, 8.851, 5.503], [4.471, 4.046, 10.422], [7.031, 7.719, 12.369], [1.253, 4.799, 7.964], [6.02, 5.206, 15.621], [6.305, 2.158, 21.493], [0.854, 9.09, 19.083], [7.77, 2.156, 22.885], [1.677, 0.116, 15.519], [8.023, 7.086, 18.984], [1.052, 5.658, 21.496], [1.052, 9.163, 21.492], [1.055, 2.161, 21.502], [9.028, 9.171, 21.295], [3.816, 7.412, 23.251], [5.478, 7.664, 19.712], [7.947, 4.254, 19.185], [10.481, 0.262, 19.678], [6.622, 3.904, 23.315], [3.779, 9.172, 21.296], [8.689, 3.948, 13.436], [7.663, 0.252, 19.588], [3.814, 3.91, 23.262], [5.192, 7.406, 21.786], [7.775, 5.655, 22.884], [4.469, 4.625, 15.945], [1.377, 7.411, 23.304], [9.03, 2.159, 21.303], [5.186, 0.408, 21.785], [4.538, 8.302, 17.888], [7.584, 9.059, 14.844], [5.379, 9.764, 12.335], [10.436, 0.411, 21.787], [2.117, 1.404, 18.826], [7.203, 8.893, 19.518], [0.248, 2.148, 18.858], [6.628, 7.406, 23.311], [0.628, 5.556, 15.704], [1.882, 8.726, 16.104], [7.775, 9.16, 22.881], [3.843, 2.258, 19.029], [2.635, 8.894, 18.183], [2.267, 6.214, 16.72], [2.524, 5.658, 22.881], [6.302, 9.158, 21.496], [2.523, 2.16, 22.89], [9.062, 3.91, 23.258], [0.114, 3.957, 19.7], [1.371, 0.408, 23.314], [8.87, 2.074, 18.2], [6.549, 3.876, 14.794], [0.195, 8.851, 17.251], [3.064, 4.014, 18.084], [9.062, 0.408, 23.26], [9.962, 5.459, 17.315], [0.491, 2.588, 16.903], [9.476, 5.596, 19.221], [6.619, 0.408, 23.31], [5.365, 3.658, 19.654], [3.813, 0.411, 23.258], [1.374, 3.912, 23.316], [10.44, 7.411, 21.783], [7.126, 2.106, 19.253], [2.134, 2.022, 15.932], [10.438, 3.908, 21.79], [0.116, 7.362, 19.69], [9.029, 5.661, 21.299], [9.067, 7.412, 23.252], [3.782, 5.656, 21.299], [2.524, 9.163, 22.88], [3.78, 2.163, 21.304], [5.187, 3.905, 21.79], [0.868, 7.41, 14.841], [6.303, 5.654, 21.499], [5.342, 2.305, 15.659], [1.623, 4.0, 15.001], [6.141, 6.671, 15.07], [8.729, 2.391, 14.644], [3.45, 2.352, 14.282], [6.377, 8.968, 17.696], [8.492, 3.456, 16.604], [9.295, 4.976, 14.971], [2.387, 3.895, 13.036], [8.226, 7.441, 16.326], [4.7, 1.256, 12.716], [6.531, 2.364, 17.271], [0.702, 7.419, 12.493], [0.546, 9.58, 12.618], [4.543, 6.299, 17.837], [5.18, 0.86, 19.526], [3.97, 3.139, 11.691], [9.239, 0.004, 14.311], [5.588, 8.63, 14.38], [3.947, 8.586, 15.971], [3.86, 1.809, 16.916], [6.259, 5.562, 19.051]]}, "run_times": ["melt and quench of 2 cells with the learned potential PET-MAD, 64 runs (163 atoms): 2,283 to 5,986 s each on 4 vCPUs (AMD EPYC, Intel Xeon).", "r²SCAN relaxation in VASP, 127 runs (163 atoms): 1,312 to 5,011 s each on 16 vCPUs (AMD EPYC, Intel Xeon).", "HSE06 single point in VASP, 4 runs (163 atoms): 970 to 1,998 s each on 16 vCPUs (AMD EPYC)."]}